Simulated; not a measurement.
{"material": "amorphous Si₇₉B₂₁ oxynitride with 18% N", "nominal_atomic_percent": {"B": 7.67, "N": 11.43, "O": 52.06, "Si": 28.85}, "how_its_cells_were_made": "The learned potential PET-MAD-S 1.6 cooled 6 melts of about 103 atoms (starting temperature 4200 to 4500 K) at 110 to 120 K/ps, with its pressure corrected to DFT's, to 45% of their starting temperature, and then to 300 K in a few ps. VASP, in r²SCAN+rVV10 without spin, then relaxed each glass's atoms and volume at 0 K. Springs kept the hot anions from pairing. So fast a quench leaves more disorder than a real glass has, and the composition may really crystallise or unmix.", "caution": "Some of these results are doubtful; see the notes after them.", "cell": "Number 2 of 6. One cell's values scatter about the glass's.", "atoms_in_the_cell": {"B": 8, "N": 12, "O": 54, "Si": 30}, "structure": {"method": "A learned potential's quench, last relaxed in r²SCAN+rVV10 by our DFT code.", "cubic_cell_side_angstrom": 11.522, "positions_angstrom": {"B": [[5.93, 8.47, 3.76], [3.41, 0.07, 3.3], [2.77, 2.08, 1.65], [10.81, 7.22, 2.09], [8.72, 9.37, 8.65], [8.8, 3.79, 8.33], [7.85, 5.31, 9.86], [10.41, 3.15, 6.27]], "N": [[3.47, 11.23, 4.73], [6.92, 5.24, 10.74], [2.73, 1.23, 2.85], [2.22, 1.74, 7.39], [3.24, 6.36, 1.57], [9.11, 8.15, 7.91], [2.9, 3.45, 2.21], [0.34, 3.77, 6.47], [8.84, 5.32, 8.91], [5.98, 10.86, 6.64], [8.45, 9.49, 5.41], [8.03, 10.44, 7.98]], "O": [[9.65, 3.19, 2.64], [1.27, 8.36, 7.63], [10.81, 6.11, 7.4], [4.1, 10.76, 2.47], [4.73, 2.76, 8.0], [10.23, 2.34, 5.17], [8.13, 5.01, 3.72], [10.73, 7.13, 9.82], [0.59, 2.75, 3.52], [9.84, 6.86, 2.98], [0.95, 11.44, 5.98], [1.7, 9.04, 5.08], [10.39, 7.6, 0.85], [7.22, 8.4, 3.25], [4.68, 4.29, 0.48], [3.09, 9.39, 9.45], [2.68, 3.16, 5.07], [7.48, 2.47, 3.75], [10.84, 8.34, 5.8], [9.46, 2.89, 9.28], [10.44, 0.73, 3.0], [10.27, 0.42, 10.09], [3.71, 0.51, 9.23], [6.55, 1.12, 8.61], [8.97, 9.57, 10.0], [8.14, 0.6, 5.61], [0.35, 2.51, 10.29], [8.69, 6.89, 5.43], [8.02, 10.99, 3.0], [6.4, 2.44, 6.15], [9.87, 9.54, 3.04], [5.6, 9.5, 4.55], [0.64, 7.12, 2.39], [6.01, 6.16, 1.57], [2.84, 2.99, 9.63], [1.98, 4.41, 0.01], [10.57, 5.22, 4.84], [9.58, 10.94, 0.78], [4.88, 8.54, 1.11], [2.36, 1.81, 0.39], [4.97, 7.54, 3.47], [5.81, 0.63, 4.33], [1.11, 10.88, 8.55], [1.21, 6.46, 5.78], [2.4, 8.98, 1.6], [7.18, 3.83, 1.54], [11.14, 1.41, 7.9], [5.6, 10.29, 9.44], [1.28, 7.4, 11.38], [3.9, 10.68, 11.49], [11.35, 9.55, 10.87], [9.42, 3.62, 7.0], [7.38, 3.55, 8.28], [3.02, 10.16, 7.0]], "Si": [[9.56, 11.03, 2.38], [1.8, 2.95, 10.85], [2.26, 10.48, 5.59], [3.22, 4.7, 1.07], [6.44, 11.06, 8.29], [7.73, 10.71, 6.31], [0.88, 8.03, 6.06], [6.24, 4.84, 0.64], [8.08, 3.65, 2.86], [8.33, 9.52, 3.69], [3.81, 9.74, 1.27], [10.63, 1.85, 9.43], [1.75, 2.95, 6.35], [5.13, 10.92, 5.16], [10.03, 10.52, 10.8], [0.92, 0.56, 7.49], [9.29, 6.0, 4.21], [4.78, 7.11, 1.91], [3.47, 1.96, 8.59], [9.83, 6.66, 8.57], [1.89, 7.44, 1.37], [6.33, 2.49, 7.77], [11.51, 5.43, 6.13], [6.98, 1.55, 4.95], [4.09, 10.6, 9.91], [2.1, 9.61, 8.22], [11.3, 7.93, 11.07], [10.58, 2.24, 3.58], [2.21, 2.72, 3.56], [9.26, 8.21, 6.19]]}}, "density": {"method": "The volume that VASP's r²SCAN+rVV10 gave after the learned potential's quench.", "known_error": "It was 4% from the measured density (root mean square) in 45 oxide glasses and dense films.", "g_per_cm3": 2.13}, "thermal_conductivity": {"method": "Calculated by the harmonic theory of Allen and Feldman, in r²SCAN+rVV10 without spin, by our plane-wave PAW DFT code. That relaxed the cell's atoms again at its volume, to 0.003 eV/Å, and found its force constants by perturbation theory, at 500 eV and Γ. They were interpolated to 4×4×4 wavevectors, with the long-ranged forces of the Born charges. A mode's diffusivity sums its couplings to the others by the heat flux, and we gave that sum's delta function a Gaussian's standard deviation of 1.6 meV, which is four spacings of the lower half of the modes. The modes have Bose–Einstein statistics, and the structure is frozen at every temperature. Anharmonicity, the long free paths of sound waves, any electrons' heat and a film's interfaces are left out.", "known_error": "It usually reads low, and it failed its check on films. For about 55 bulk oxide glasses at room temperature, it gave a median 0.8 of the measured value, and 0.65 to 1.1 for eight in ten. About a quarter of those were measured as diffusivities, which we multiplied by our own heat capacities. For 19 oxide and nitride films the median was 0.8 too, but that range was 0.5 to 1.6, and it predicted the changes between one laboratory's films no better than assuming none. In–Zn and In–Ga–Zn oxides read 0.45 to 0.75, and no oxide of Hf or Zr could be checked. Other temperatures are nearly unchecked, and the cold values can be much lower still, as Si₃N₄'s was at 100 K.", "at_300_k_w_per_m_k": 0.85, "along_x_y_and_z_at_300_k_w_per_m_k": [0.763, 0.847, 0.94], "by_temperature_w_per_m_k": {"100 K": 0.4, "150 K": 0.568, "200 K": 0.69, "250 K": 0.78, "300 K": 0.85, "400 K": 0.947, "500 K": 1.01, "600 K": 1.05}}, "dielectric_response": {"method": "Perturbation theory in r²SCAN+rVV10 by our DFT code, on a shifted 2×2×2 mesh, with the ions' part from the harmonic modes at Γ. One soft mode can dominate that part in a cell.", "known_error": "These weren't themselves checked against measurements. In 356 oxide cells both constants were a median 2% above those of a method in VASP, whose static constant erred by about 25% against measured oxides. That one was 1.6 to 1.8 times too high for five of nine films with much La or Zr, and only 0.4 to 0.6 of the four highest measured constants, those of Nb₂O₅, SrTa₂O₆, LaLuO₃ and a bismuth borate.", "electronic_dielectric_constant": 2.3, "static_dielectric_constant": 4.03, "mean_born_charges_e": {"B": 2.2, "N": -1.97, "O": -1.64, "Si": 3.15}}, "notes_on_the_results": {"caution": ["In this cell, as last relaxed in r²SCAN+rVV10 by our DFT code, boron has only two neighbours within 2 Å at 1 of 8 sites. The learned potential's fast quench often leaves such atoms, which a real glass needn't have. In r²SCAN+rVV10, cells with them typically have a harmonic mode at 1,800 to 2,100 cm⁻¹, which cells without them lack."]}, "run_times": ["r²SCAN+rVV10 relaxation, perturbation theory with a field and Allen–Feldman sums in our DFT code (104 atoms): 460 s on 16 vCPUs (AMD EPYC)."]}